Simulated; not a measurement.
{"material": "amorphous SiO₂/largely crystalline HfO₂ with an oxide layer of 75% Li and 25% Y", "family": "dipole layers between amorphous silica and largely crystalline hafnia", "design": {"dopant": "Y", "codopant": "Li", "share": 75}, "added_cations_1e14_per_cm2": {"Li": 5.44, "Y": 1.81}, "method": "Learned potentials made this structure. NEP89 quenched the two films, and PET-MAD relaxed them, and then, with every mass set to 25 u, melted the middle of the stack at 5000 K, held it at 3200 K for 4.5 ps, cooled it to 1400 K in 9 ps and then to 100 K, and relaxed it. r²SCAN at 500 eV (PAW, Γ point, dipole correction) then relaxed it for up to 12 steps, towards 0.12 eV/Å. Atoms tagged 0 stayed where the potentials put them, and those tagged 2 moved as one body. The undoped stacks' and crystalline oxides' values were calculated beforehand in the DFT code, with the same PAW files. A threshold shift is the vacuum step of a blank, which is the same stack with a layer of HfO₂, less this stack's.", "check_against_measurements": "This method missed its check: for six elements, differences between mean shifts were 0.32 V off, where 0.25 was allowed and predicting no change gives 0.44. That supports a large change's direction, and not its size. The other quantities are unchecked. No measured shift was compared for Li. Measured with Y alone, in other stacks: −0.14 V for 0.1 nm of its oxide, and −0.22 V for 0.7 nm (Zheng et al., IEEE Transactions on Electron Devices, 2022).", "limits": "There is no silicon channel, gate metal or fixed charge, and the layer was put at the interface by hand. The potentials have no explicit long-range electrostatics. PET-MAD's energies favour large dipoles more than r²SCAN's do, so it probably exaggerates differences between layers. The slab's free faces can set its gap. The melt's height is fixed by an assumed volume for each oxide, which the added thickness mostly repeats.", "note": "This is one small glass. Its step scatters from glass to glass by 0.6 to 1.2 V, depending on the layer, so only the mean of many is a prediction. A state's shares are as the DFT code divides it among the atoms, and another division would give other shares.", "zero_of_the_shifts": "The blank only adds HfO₂ to HfO₂, which should shift nothing, yet its vacuum step lies 0.26 ± 0.05 V from that of the stack with no layer, for an unknown cause. So the zero of these shifts is unsure by about that much, and those from the blank were mostly more negative than the measured ones.", "threshold_shift_of_all_cells_V": {"mean": -0.751, "standard_error": 0.082, "cells": 127, "mean_from_the_stack_with_no_layer": -0.49}, "r2SCAN": {"vacuum_step_hafnia_less_silica_eV": -0.747, "slab_gap_eV": 4.112, "highest_filled_state_shares": {"O": 0.95, "Si": 0.0, "Hf": 0.05, "Li": 0.0, "Y": 0.0}, "lowest_empty_state_shares": {"O": 0.51, "Si": 0.02, "Hf": 0.39, "Li": 0.07, "Y": 0.01}, "threshold_shift_V": -0.219, "largest_force_left_eV_per_angstrom": 0.072, "dopants": {"Li": {"effective_coordination_number": 3.33, "oxygen_bond_angstrom": 1.976, "share_of_its_oxygens_on_Si": 0.53, "share_of_its_oxygens_on_Hf": 0.79}, "Y": {"effective_coordination_number": 4.87, "oxygen_bond_angstrom": 2.234, "share_of_its_oxygens_on_Si": 0.91, "share_of_its_oxygens_on_Hf": 0.45}}, "Si_O_Si_bridges": 38, "oxygens_on_one_Si": 21, "O_O_bonds": 0}, "HSE06_on_that_structure": {"vacuum_step_hafnia_less_silica_eV": -0.813, "slab_gap_eV": 5.179}, "structure_from_the_learned_potentials": {"cell_angstrom": [10.5, 10.5, 28.0], "elements": "O Si Si Si O O O Si O O O O O O O Si O O Si Si O O Si O O Si O O Si O Si O Si O Si O O O Si O O O O O Si Si O O O Si O O O O Si O O Si O O O O O Si O Si O Si Si Si O O O O Hf O O O Hf Hf O Hf O Hf Hf O O Hf O O O O Hf O O O O Hf Hf O O O Hf O O Hf O O O O Hf O Hf Hf O O Hf Hf Hf O O O O O O O O O Hf O O Hf Hf Hf Hf O O O O Hf O O O O O Li O Li O O Li Y Li Li Li O Y O", "tags": "00010101100101010011101101110001011110000001000010010101011110101100010112121211111222221212111212222222112122211212121121221211112122121122211111111111111111", "positions_angstrom": [[7.743, 0.365, 5.718], [9.655, 6.299, 8.337], [7.18, 1.645, 6.593], [8.46, 7.315, 11.083], [1.966, 5.513, 5.92], [2.686, 3.9, 9.858], [10.245, 7.582, 7.552], [2.519, 9.403, 10.472], [1.66, 0.203, 11.095], [6.762, 8.245, 5.524], [7.498, 1.3, 8.171], [0.289, 2.495, 10.95], [8.402, 5.485, 7.686], [6.938, 7.218, 10.642], [0.429, 5.288, 8.258], [8.453, 1.44, 14.085], [3.124, 0.401, 6.945], [3.268, 7.054, 7.682], [8.229, 10.042, 16.664], [9.944, 5.797, 13.289], [6.502, 4.601, 11.124], [9.973, 4.476, 5.967], [5.821, 6.086, 11.006], [10.048, 4.225, 13.081], [5.882, 6.712, 7.511], [3.157, 3.109, 14.213], [9.682, 0.212, 10.27], [7.171, 10.189, 10.3], [1.796, 0.036, 7.814], [5.55, 1.588, 6.394], [4.544, 6.226, 8.269], [1.878, 8.071, 11.137], [3.195, 3.532, 8.361], [9.377, 6.792, 9.854], [4.421, 10.337, 12.376], [0.899, 3.672, 18.944], [1.029, 2.184, 16.834], [1.057, 1.199, 8.709], [6.973, 10.341, 8.72], [4.412, 6.795, 5.384], [4.245, 4.676, 7.887], [9.366, 8.758, 5.532], [4.045, 2.17, 8.47], [2.87, 7.379, 13.636], [7.913, 9.271, 6.113], [8.308, 4.665, 6.289], [7.144, 5.593, 5.485], [2.264, 9.379, 8.86], [3.155, 10.063, 13.418], [2.872, 6.86, 6.105], [5.365, 10.351, 8.362], [4.698, 6.311, 9.861], [7.734, 9.245, 7.762], [7.96, 0.161, 15.109], [6.051, 6.814, 5.899], [9.714, 6.629, 14.639], [7.751, 3.126, 6.263], [8.476, 10.318, 11.257], [6.833, 2.046, 13.956], [8.892, 0.701, 17.616], [9.244, 8.772, 16.619], [1.903, 3.441, 7.349], [8.714, 6.236, 12.276], [0.908, 4.65, 6.826], [2.937, 4.32, 15.294], [1.608, 7.722, 12.688], [0.64, 10.018, 6.843], [0.274, 8.526, 6.352], [4.538, 0.976, 7.512], [0.536, 1.107, 10.24], [1.712, 7.989, 5.714], [8.242, 0.848, 12.457], [3.422, 5.398, 17.93], [2.259, 5.567, 20.794], [10.326, 1.882, 18.41], [10.232, 2.072, 20.588], [4.588, 1.317, 11.801], [2.26, 9.067, 20.797], [5.763, 0.576, 15.113], [5.362, 5.567, 18.342], [3.87, 0.325, 18.734], [2.054, 4.092, 17.224], [8.712, 2.826, 15.126], [3.725, 9.066, 22.195], [6.39, 0.323, 21.093], [7.505, 2.074, 20.795], [4.977, 5.572, 20.611], [6.39, 7.321, 21.093], [6.634, 9.652, 16.827], [5.02, 0.32, 22.567], [1.67, 10.182, 15.71], [7.835, 3.823, 22.612], [5.188, 1.958, 18.512], [5.985, 3.772, 19.016], [6.037, 7.381, 18.907], [7.502, 9.072, 20.798], [4.16, 10.457, 16.098], [3.725, 2.066, 22.195], [8.982, 2.071, 22.176], [10.274, 7.321, 22.542], [7.834, 0.324, 22.61], [10.23, 5.57, 20.588], [3.724, 5.566, 22.193], [4.977, 9.072, 20.612], [6.152, 2.081, 16.65], [2.534, 0.694, 17.296], [2.577, 7.316, 22.611], [4.77, 7.233, 15.397], [2.577, 3.816, 22.611], [5.02, 7.318, 22.568], [1.145, 0.316, 21.076], [10.055, 1.08, 14.037], [4.357, 5.89, 14.07], [1.145, 3.816, 21.073], [6.346, 0.395, 19.031], [2.577, 0.316, 22.616], [6.922, 3.621, 15.623], [8.982, 5.57, 22.175], [0.027, 7.07, 16.573], [5.872, 4.532, 14.203], [10.275, 3.818, 22.544], [1.026, 0.38, 18.794], [10.272, 0.321, 22.543], [5.02, 3.82, 22.569], [6.603, 5.117, 16.861], [4.978, 2.073, 20.612], [3.623, 8.477, 17.534], [3.5, 4.072, 12.881], [5.233, 9.229, 18.412], [3.456, 2.522, 17.522], [2.26, 2.065, 20.797], [3.315, 8.588, 15.472], [1.144, 7.317, 21.073], [8.981, 9.07, 22.175], [1.318, 0.263, 13.861], [7.504, 5.572, 20.796], [0.345, 5.12, 16.837], [0.575, 7.306, 18.536], [7.835, 7.321, 22.61], [6.39, 3.822, 21.094], [10.23, 9.071, 20.588], [1.798, 7.433, 16.03], [4.382, 2.128, 14.485], [5.132, 6.47, 12.403], [8.782, 8.766, 11.762], [0.012, 5.436, 18.813], [0.651, 8.85, 13.37], [9.348, 8.533, 14.003], [0.849, 6.261, 12.527], [5.618, 9.967, 13.435], [0.01, 2.999, 14.53], [5.529, 3.056, 12.417], [8.413, 4.401, 11.638], [10.354, 9.067, 18.74], [2.448, 7.148, 17.973], [4.039, 9.451, 11.034], [1.564, 4.024, 11.602], [1.809, 2.338, 13.785]]}, "structure_after_r2SCAN": {"cell_angstrom": [10.5, 10.5, 28.0], "elements": "O Si Si Si O O O Si O O O O O O O Si O O Si Si O O Si O O Si O O Si O Si O Si O Si O O O Si O O O O O Si Si O O O Si O O O O Si O O Si O O O O O Si O Si O Si Si Si O O O O Hf O O O Hf Hf O Hf O Hf Hf O O Hf O O O O Hf O O O O Hf Hf O O O Hf O O Hf O O O O Hf O Hf Hf O O Hf Hf Hf O O O O O O O O O Hf O O Hf Hf Hf Hf O O O O Hf O O O O O Li O Li O O Li Y Li Li Li O Y O", "tags": "00010101100101010011101101110001011110000001000010010101011110101100010112121211111222221212111212222222112122211212121121221211112122121122211111111111111111", "positions_angstrom": [[7.743, 0.365, 5.718], [9.655, 6.299, 8.337], [7.18, 1.645, 6.593], [8.439, 7.246, 11.049], [1.966, 5.513, 5.92], [2.662, 3.87, 9.849], [10.245, 7.582, 7.552], [2.529, 9.323, 10.453], [1.662, 0.126, 11.11], [6.762, 8.245, 5.524], [7.498, 1.3, 8.171], [0.251, 2.402, 10.944], [8.402, 5.485, 7.686], [6.95, 7.152, 10.515], [0.429, 5.288, 8.258], [8.496, 1.367, 14.016], [3.124, 0.401, 6.945], [3.268, 7.054, 7.682], [8.223, 9.945, 16.554], [9.885, 5.711, 13.22], [6.475, 4.543, 11.038], [9.973, 4.476, 5.967], [5.832, 6.044, 10.956], [9.995, 4.134, 13.058], [5.882, 6.712, 7.511], [3.196, 3.031, 14.069], [9.715, 0.071, 10.23], [7.177, 10.15, 10.287], [1.796, 0.036, 7.814], [5.55, 1.588, 6.394], [4.544, 6.226, 8.269], [1.882, 7.968, 11.042], [3.195, 3.532, 8.361], [9.42, 6.794, 9.849], [4.458, 10.243, 12.296], [0.88, 3.577, 18.775], [1.004, 2.093, 16.661], [1.057, 1.199, 8.709], [6.973, 10.341, 8.72], [4.412, 6.795, 5.384], [4.245, 4.676, 7.887], [9.366, 8.758, 5.532], [4.045, 2.17, 8.47], [2.856, 7.219, 13.502], [7.913, 9.271, 6.113], [8.308, 4.665, 6.289], [7.144, 5.593, 5.485], [2.264, 9.379, 8.86], [3.21, 9.916, 13.35], [2.872, 6.86, 6.105], [5.365, 10.351, 8.362], [4.665, 6.302, 9.86], [7.734, 9.245, 7.762], [8.015, 0.049, 14.987], [6.051, 6.814, 5.899], [9.657, 6.59, 14.533], [7.751, 3.126, 6.263], [8.494, 10.234, 11.228], [6.877, 1.968, 13.874], [8.848, 0.625, 17.492], [9.236, 8.68, 16.583], [1.903, 3.441, 7.349], [8.65, 6.124, 12.203], [0.908, 4.65, 6.826], [2.929, 4.222, 15.152], [1.586, 7.595, 12.585], [0.64, 10.018, 6.843], [0.274, 8.526, 6.352], [4.538, 0.976, 7.512], [0.529, 1.026, 10.231], [1.712, 7.989, 5.714], [8.285, 0.807, 12.38], [3.406, 5.318, 17.748], [2.206, 5.468, 20.618], [10.299, 1.797, 18.238], [10.179, 1.972, 20.412], [4.562, 1.225, 11.708], [2.207, 8.968, 20.621], [5.802, 0.474, 15.017], [5.335, 5.479, 18.189], [3.826, 0.252, 18.603], [2.043, 3.991, 17.075], [8.745, 2.714, 15.091], [3.673, 8.967, 22.018], [6.337, 0.224, 20.916], [7.452, 1.975, 20.619], [4.924, 5.473, 20.434], [6.337, 7.222, 20.917], [6.624, 9.559, 16.662], [4.968, 0.221, 22.391], [1.689, 10.141, 15.506], [7.783, 3.724, 22.435], [5.147, 1.872, 18.35], [5.953, 3.676, 18.85], [5.97, 7.3, 18.732], [7.45, 8.973, 20.622], [4.185, 10.366, 15.971], [3.672, 1.966, 22.018], [8.929, 1.972, 21.999], [10.222, 7.222, 22.366], [7.781, 0.225, 22.434], [10.178, 5.471, 20.411], [3.672, 5.467, 22.016], [4.924, 8.972, 20.435], [6.149, 2.004, 16.511], [2.502, 0.586, 17.145], [2.524, 7.216, 22.435], [4.738, 7.155, 15.32], [2.525, 3.717, 22.434], [4.968, 7.218, 22.392], [1.093, 0.217, 20.899], [10.101, 1.015, 13.929], [4.395, 5.809, 13.978], [1.093, 3.717, 20.897], [6.294, 0.293, 18.85], [2.524, 0.216, 22.439], [6.949, 3.538, 15.51], [8.929, 5.471, 21.999], [0.006, 6.977, 16.458], [5.892, 4.432, 14.094], [10.223, 3.719, 22.367], [0.986, 0.291, 18.624], [10.22, 0.222, 22.367], [4.968, 3.72, 22.393], [6.611, 5.034, 16.734], [4.925, 1.974, 20.436], [3.494, 8.48, 17.388], [3.566, 4.011, 12.76], [5.161, 9.148, 18.243], [3.43, 2.422, 17.354], [2.207, 1.966, 20.621], [3.282, 8.52, 15.311], [1.092, 7.218, 20.897], [8.928, 8.971, 21.999], [1.346, 0.197, 13.649], [7.452, 5.472, 20.62], [0.341, 5.023, 16.661], [0.578, 7.191, 18.409], [7.783, 7.222, 22.433], [6.337, 3.723, 20.917], [10.178, 8.972, 20.412], [1.74, 7.386, 15.86], [4.405, 2.037, 14.352], [5.239, 6.472, 12.378], [8.737, 8.686, 11.768], [0.002, 5.332, 18.648], [0.669, 8.763, 13.246], [9.331, 8.481, 13.869], [0.778, 6.164, 12.423], [5.689, 9.899, 13.307], [0.043, 2.891, 14.514], [5.564, 2.944, 12.318], [8.378, 4.286, 11.558], [10.3, 8.954, 18.569], [2.431, 7.051, 17.781], [4.06, 9.346, 10.968], [1.545, 3.926, 11.603], [1.852, 2.284, 13.568]]}, "run_times": ["melt and quench of 2 cells with the learned potential PET-MAD, 64 runs (158 atoms): 1,985 to 5,179 s each on 4 vCPUs (AMD EPYC, Intel Xeon).", "r²SCAN relaxation, 127 runs (158 atoms): 90 to 595 s each on 16 vCPUs (AMD EPYC, Intel Xeon).", "HSE06 single point, 4 runs (158 atoms): 403 to 1,016 s each on 16 vCPUs (AMD EPYC, Intel Xeon)."]}